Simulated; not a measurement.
{"formula": "CsTiCl3", "space_group": "C2/m", "property": "a calculation that gave no result", "of": {"calculation": "the vibrations' shifts with pressure"}, "method": {"name": "the vibrations' shifts with pressure, for the crystal as relaxed in r²SCAN+U+rVV10 (U = 1.4 eV on Ti)", "program": "dft"}, "notes": ["The remaining notes are on the crystal's structure and ground state.", "In our tests on five chlorides and bromides, the gap in r²SCAN with a U was up to 1.5 eV too narrow.", "r²SCAN+U+rVV10 can choose the wrong magnetic order, or give one to a crystal that really has none.", "With a U, an order of the d orbitals can distort a crystal far more than it really does."], "structure": {"cell": {"a": 12.568, "b": 7.193, "c": 12.31, "beta": 90.12}, "sites": [["Cs", "4i", 0.333, 0, 0.1226], ["Cs", "4i", 0.3334, 0, 0.6267], ["Ti", "2a", 0, 0, 0], ["Ti", "2c", 0, 0, 0.5], ["Ti", "4i", 0.0004, 0, 0.2523], ["Cl", "4i", 0.1614, 0, 0.8741], ["Cl", "4i", 0.1628, 0, 0.3766], ["Cl", "8j", 0.0802, 0.2442, 0.1276], ["Cl", "8j", 0.0802, 0.2445, 0.6245]], "relaxed_in": "r²SCAN+U+rVV10 (U = 1.4 eV on Ti)", "starting_structure": "a calculated one from the Materials Project"}, "ground_state": {"method": "r²SCAN+U+rVV10", "program": "dft", "energy_above_hull_meV_per_atom": 0, "magnetic_order": "antiferromagnetic"}, "notes_on_the_results": {"notes": ["It was stopped before it finished.", "The remaining notes are on the crystal's structure and ground state.", "The crystal's relaxation began in space group P6_3/mmc with 10 atoms in the primitive cell, and didn't keep that symmetry."]}, "run_times": {"this_calculation": ["r²SCAN+U+rVV10 relaxation in a fixed cell, 9 runs (40 atoms, 40 k-points, spin-polarised): from 2.1 min (2 steps) to 6.5 min (4 steps) on 16 vCPUs (AMD EPYC), summing to 35 min.", "r²SCAN+U+rVV10 finite-difference Γ-point phonons with their ground state, unfinished (40 atoms, 16 k-points, spin-polarised): 8.6 h on 16 vCPUs (Intel Xeon).", "Together these used 147 vCPU-hours."]}}